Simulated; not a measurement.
{"formula": "Sr2SiO4", "space_group": "P2_1/m", "property": "elastic stiffness", "method": {"name": "r²SCAN, from the stresses under small strains with the atoms relaxed, at 0 K", "program": "dft", "known_error": "In our tests of r²SCAN on semiconductors and insulators without moments, the bulk modulus was typically 6% from the measured one (167 crystals), and the shear modulus 4%, mostly too high (57)."}, "notes": ["The remaining notes are on the crystal's structure and ground state.", "The gap in r²SCAN is typically 20 to 30% too narrow, by our tests."], "caution": "Some of these results are doubtful; see the notes after them.", "values": {"bulk_modulus_GPa": null, "shear_modulus_GPa": null, "young_modulus_GPa": null, "poisson_ratio": null, "elastically_stable": null, "elastic_constants_GPa": null, "density_g_per_cm3": 4.43}, "measured": ["Measured on Sr2SiO4 (phase not stated): density 4.5 g/cm³.", "Measured on Sr2SiO4 (orthorhombic, Pnma): density 4.506 g/cm³."], "structure": {"cell": {"a": 5.193, "b": 5.738, "c": 6.986, "beta": 105.86}, "sites": [["Sr", "2e", 0.1115, 0.25, 0.1089], ["Sr", "2e", 0.7939, 0.25, 0.502], ["Si", "2e", 0.3655, 0.25, 0.7322], ["O", "2e", 0.3041, 0.25, 0.4838], ["O", "2e", 0.687, 0.25, 0.8239], ["O", "4f", 0.2063, 0.0237, 0.784]], "relaxed_in": "r²SCAN", "starting_structure": "a calculated one from the Alexandria database"}, "ground_state": {"method": "r²SCAN", "program": "dft", "energy_above_hull_meV_per_atom": 97, "magnetic_order": "none"}, "notes_on_the_results": {"notes": ["A strain of about 1% moves atoms by up to 0.15 Å, too far for the stresses to be taken as linear in it, so there are no reliable elastic constants. The crystal is very soft along that motion, or unstable. Atoms of the site O2, counting that element's sites in the structure's order, move furthest, one of them roughly along b, under the strain ε₂ = +1%, ε₄ = −1.5% (x along a and y in the plane of a and b).", "A linear fit to the stresses all the same gives, in GPa, C₁₁ = 161, C₁₂ = −1.7, C₁₃ = 57.8, C₂₂ = 81.3, C₂₃ = 53.3, C₃₃ = 154, C₄₄ = 1.0, C₅₅ = 48.6, C₆₆ = −65.8, C₁₅ = −12.4, C₂₅ = −11.1, C₃₅ = −4.4, C₄₆ = −74.2 (atoms relaxed under strains of about 1%, x along a and y in the plane of a and b). By those the crystal would be mechanically unstable, but such a fit can't show that it is. These numbers may be far off, and don't count as results.", "The remaining notes are on the crystal's structure and ground state.", "The crystal lies 97 meV per atom above another structure of this formula, one from the Materials Project in space group P2_1/c."]}, "run_times": {"this_property": ["r²SCAN relaxation in a fixed cell for the elastic constants, 8 runs (14 atoms, 90 k-points): from 6 s (4 steps) to 25 s (6 steps) on 16 vCPUs, summing to 98 s."]}}